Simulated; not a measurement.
{"formula": "Cs2KGaCl6", "space_group": "Fm-3m", "property": "band gap", "method": {"name": "HSE06, without phonons or spin–orbit coupling, but for the values that name the coupling", "program": "dft"}, "structure": {"cell": {"a": 10.598}, "sites": [["Cs", "8c", 0.25, 0.25, 0.25], ["K", "4a", 0, 0, 0], ["Ga", "4b", 0.5, 0.5, 0.5], ["Cl", "24e", 0.2767, 0, 0]], "relaxed_in": "r²SCAN+rVV10", "starting_structure": "a calculated one from the Alexandria database"}, "values": {"band_gap_eV": 4.95, "gap_type": "direct", "valence_top_at": "Γ", "conduction_bottom_at": "Γ", "least_direct_gap_eV": 4.95, "band_gap_with_spin_orbit_eV": 4.93}, "ground_state": {"method": "r²SCAN+rVV10", "program": "dft", "energy_above_hull_meV_per_atom": 16, "band_gap_eV": 4.06, "magnetic_order": "none"}, "notes_on_the_results": {"notes": ["The gap with spin–orbit coupling is HSE06's, less the 0.02 eV that the coupling takes from the gap in r²SCAN on this structure."], "on_the_method": {"known_error": "In our tests on ten ionic halides to which it gave 4 to 6 eV, HSE06 was 1.1 to 2.6 eV narrower than the measured band gap."}}, "run_times": {"this_property": ["HSE06 single point with band energies (10 atoms, 16 k-points, bands at 2 k-points): 11 s on 16 vCPUs (Intel Xeon).", "r²SCAN single point, 2 runs (10 atoms): 3 s (3×3×3 k-mesh) and 10 s (5×5×5 k-mesh) on 4 vCPUs (Intel Xeon).", "r²SCAN single point with band energies, 2 runs (10 atoms, 3×3×3 k-mesh): 3 s (bands at 2 k-points) and 5 s (bands at 20 k-points) on 4 vCPUs (Intel Xeon).", "r²SCAN+SOC single point with band energies (10 atoms, 3×3×3 k-mesh, with a search for the band edges over many further k-points): 6 s on 16 vCPUs (Intel Xeon).", "Together these used 5.9 vCPU-minutes.", "Of these, the runs added for a study of the band edges with spin–orbit coupling (methods run: r²SCAN, r²SCAN+SOC) used 3.0 vCPU-minutes.", "A calculation may also rest on runs that weren't added for it."]}}